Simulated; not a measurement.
{"formula": "Sr2AgAl3", "space_group": "Cm", "property": "phonon-limited electrical resistivity", "method": {"name": "Harmonic phonons and their coupling to the electrons by linear response in r²SCAN, without spin–orbit coupling, and then the Boltzmann equation, whose result our own script scales to the converged plasma energy", "program": "dft", "known_error": "In our tests it gave 0.35 to 1.6 times the measured resistivities of 37 compounds, and typically 0.85 times."}, "notes": ["The mesh of phonons stands for a supercell 12 Å wide. The electrons' smearing of 0.4 eV, with which the phonons were calculated, can hide a weak charge-density wave. For the sums over the Fermi surface, the phonons and their coupling were interpolated onto a much denser mesh.", "The resistivity that is given without an axis is the inverse of the conductivity's mean over directions, the mean free path is a mean too, and the plasma energy a root mean square.", "In our tests on 20 superconductors, λ in r²SCAN was typically 1.5 times the value inferred from experiment."], "caution": "Some of these results are doubtful; see the notes after them.", "values": {"resistivity_300K_microohm_cm": 49, "principal_resistivity_300K_microohm_cm": [34, 47, 95], "directions_of_principal_resistivity": ["along b", "at 18° to a", "at 25° to c"], "resistivity_rise_300K_percent_per_K": 0.36, "resistivity_77K_microohm_cm": 8.0, "resistivity_of_8nm_wire_along_best_of_three_axes_300K_microohm_cm": 48, "current_weighted_mean_free_path_300K_nm": 5.1, "drude_lifetime_300K_fs": 8.1, "electronic_thermal_conductivity_by_wiedemann_franz_300K_W_per_m_K": 15, "plasma_energy_eV": 3.5, "principal_plasma_energy_eV": [2.5, 3.6, 4.2], "directions_of_principal_plasma_energy": ["at 25° to c", "at 18° to a", "along b"], "root_mean_square_fermi_speed_1e6_m_per_s": 0.42, "states_of_both_spins_at_fermi_level_per_eV_per_atom": 0.67, "electron_phonon_coupling_lambda": 0.53, "transport_electron_phonon_coupling": 0.55, "phonon_energy_below_which_half_of_the_transport_coupling_lies_meV": 14, "phonon_energy_below_which_half_of_the_resistivity_at_77K_lies_meV": 12}, "structure": {"cell": {"a": 11.195, "b": 4.707, "c": 7.885, "beta": 133.1}, "sites": [["Sr", "2a", 0, 0, 0], ["Sr", "2a", 0.1029, 0, 0.6103], ["Ag", "2a", 0.3862, 0, 0.5809], ["Al", "2a", 0.3914, 0, 0.2064], ["Al", "2a", 0.7143, 0, 0.3995], ["Al", "2a", 0.7179, 0, 0.0405]], "relaxed_in": "r²SCAN", "starting_structure": "a calculated one from the Alexandria database"}, "ground_state": {"method": "r²SCAN", "program": "dft", "energy_above_hull_meV_per_atom": 20, "magnetic_order": "none"}, "notes_on_the_results": {"notes": ["The density of states is averaged over much less than 0.1 eV, and a mean over that range differs from it.", "In μΩ cm, the resistivity is 1207 times the transport coupling, λ_tr, over the square of the plasma energy in eV, times 0.96 for how fully 300 K excites the phonons, and times 0.95 for the rest: the current favours the states that scatter least, and the bands change within kT of the Fermi level. The rise with temperature and the value at 77 K are by Ziman's formula, which at 77 K lay 10 to 80% above the full Boltzmann equation in our tests.", "The wire is a square one along b, the best of three directions at right angles, whose walls scatter every electron diffusely. Wires in other directions may differ: in our two tests on cubic metals, they gave up to 7% more in NiAl, and about twice as much in ReO₃.", "The mean free path isn't scaled to the converged plasma energy, and its convergence with the mesh for the Fermi surface wasn't checked. With an eighth of the points on the mesh for the Fermi surface, the resistivity comes out within 1%, and the wire's differs by under 1%. The full mesh's density of states is within 3% of the converged one. The phonons' own mesh wasn't refined. At q = (0, 0, 0.5), q = (0.5, 0.5, 0), q = (0.5, 0.5, −0.5), q = (0.5, 0.5, −1) and q = (1, 0, 0) in the reciprocal axes of the cell that is given, where a distortion would double the primitive cell, the phonons are merely interpolated, so an instability there could be missed."]}, "run_times": {"this_property": ["r²SCAN single point, 2 runs (6 atoms): 5 s (60 k-points) and 18 s (576 k-points) on 4 vCPUs.", "r²SCAN relaxation (6 atoms, 256 k-points, 3 steps): 34 s on 4 vCPUs (Intel Xeon Platinum 8259CL).", "r²SCAN DFPT electron–phonon coupling with its ground state, Boltzmann resistivity and Eliashberg equations (6 atoms, 324 k-points, 12-point q-mesh, 6,144-point fine k- and q-mesh): 1.8 h on 60 vCPUs (Intel Xeon).", "Together these used 107 vCPU-hours."]}}